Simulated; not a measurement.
{"material": "amorphous SiO₂/largely crystalline HfO₂ with an oxide layer of 75% Pr and 25% P", "family": "dipole layers between amorphous silica and largely crystalline hafnia", "design": {"dopant": "Pr", "codopant": "P", "share": 25}, "added_cations_1e14_per_cm2": {"P": 1.81, "Pr": 5.44}, "method": "Learned potentials made this structure. NEP89 quenched the two films, and PET-MAD relaxed them, and then, with every mass set to 25 u, melted the middle of the stack at 5000 K, held it at 3200 K for 4.5 ps, cooled it to 1400 K in 9 ps and then to 100 K, and relaxed it. r²SCAN in our DFT code at 500 eV (PAW, Γ point, dipole correction) then relaxed it for up to 12 steps, towards 0.12 eV/Å. Atoms tagged 0 stayed where the potentials put them, and those tagged 2 moved as one body. The undoped stacks' and crystalline oxides' values were calculated beforehand in our DFT code, with the same PAW files. A threshold shift is the vacuum step of a blank, which is the same stack with a layer of HfO₂, less this stack's. The learned potential is poor for open 4f shells, so it melted La in place of Pr, and only the DFT relaxation tells the two apart. There Pr is trivalent, with its 4f electrons held in the core, so their levels are left out of the gap. In trials with P alone, no chain of bonds joined the silica to the hafnia in 3 of 16 cells. The shift of such a cell is that of two separate faces with the oxide between them, and not of a bonded gate stack.", "check_against_measurements": "This method missed its check: for six elements, differences between mean shifts were 0.32 V off, where 0.25 was allowed and predicting no change gives 0.44. That supports a large change's direction, and not its size. The other quantities are unchecked. No measured shift was compared for P. No measured shift was compared for Pr.", "limits": "There is no silicon channel, gate metal or fixed charge, and the layer was put at the interface by hand. The potentials have no explicit long-range electrostatics. PET-MAD's energies favour large dipoles more than r²SCAN's do, so it probably exaggerates differences between layers. The slab's free faces can set its gap. The melt's height is fixed by an assumed volume for each oxide, which the added thickness mostly repeats.", "note": "This is one small glass. Its step scatters from glass to glass by 0.6 to 1.2 V, depending on the layer, so only the mean of many is a prediction. A state's shares are as our DFT code divides it among the atoms, and another division would give other shares.", "caution": "Some of these results are doubtful; see the notes after them.", "zero_of_the_shifts": "The blank only adds HfO₂ to HfO₂, which should shift nothing, yet its vacuum step lies 0.26 ± 0.05 V from that of the stack with no layer, for an unknown cause. So the zero of these shifts is unsure by about that much, and those from the blank were mostly more negative than the measured ones.", "threshold_shift_of_all_cells_V": {"mean": -0.484, "standard_error": 0.085, "cells": 127, "mean_from_the_stack_with_no_layer": -0.223}, "r2SCAN": {"vacuum_step_hafnia_less_silica_eV": -1.787, "slab_gap_eV": 4.278, "highest_filled_state_shares": {"O": 0.96, "Si": 0.03, "Hf": 0.0, "P": 0.0, "Pr": 0.02}, "lowest_empty_state_shares": {"O": 0.4, "Si": 0.0, "Hf": 0.59, "P": 0.0, "Pr": 0.0}, "threshold_shift_V": 0.243, "largest_force_left_eV_per_angstrom": 0.062, "dopants": {"P": {"effective_coordination_number": 3.91, "oxygen_bond_angstrom": 1.537, "share_of_its_oxygens_on_Si": 0.12, "share_of_its_oxygens_on_Hf": 0.5}, "Pr": {"effective_coordination_number": 5.46, "oxygen_bond_angstrom": 2.42, "share_of_its_oxygens_on_Si": 0.61, "share_of_its_oxygens_on_Hf": 0.45}}, "Si_O_Si_bridges": 40, "oxygens_on_one_Si": 16, "O_O_bonds": 0}, "structure_from_the_learned_potentials": {"cell_angstrom": [10.5, 10.5, 30.0], "elements": "O Si Si Si O O O Si O O O O O O O Si O O Si Si O O Si O O Si O O Si O Si O Si O Si O O O Si O O O O O Si Si O O O Si O O O O Si O O Si O O O O O Si O Si O Si Si Si O O O O O Hf O Hf O O Hf Hf Hf Hf Hf O O O Hf O O O O Hf O Hf O O O O O O O O O O O O O Hf O Hf Hf O Hf Hf O O O O Hf Hf O O O Hf O O Hf O Hf Hf Hf O O O Hf O O O O Hf O O P Pr O O O O O Pr Pr O Pr O O Pr O O O O Pr O O P", "tags": "1110101001101010110001001000111010000111111011110110101010000101001110101111211111112121212222212212122212221221222111112111222111222211221221211111111111111111111111", "positions_angstrom": [[7.488, 10.419, 15.987], [6.646, 9.322, 10.647], [1.154, 6.378, 13.767], [6.634, 8.382, 7.6], [6.468, 0.399, 18.784], [3.826, 2.789, 8.915], [8.193, 9.519, 11.116], [9.465, 2.589, 8.367], [0.504, 2.255, 7.904], [0.071, 9.774, 12.248], [10.101, 7.31, 11.279], [0.215, 10.23, 7.861], [5.868, 8.154, 11.438], [9.564, 5.928, 6.18], [5.898, 0.219, 10.952], [0.152, 10.073, 6.226], [2.006, 3.493, 10.902], [6.129, 5.098, 11.812], [8.408, 1.641, 5.931], [4.251, 2.934, 7.375], [5.741, 6.997, 7.602], [5.738, 1.828, 13.161], [5.97, 5.375, 7.522], [7.142, 5.053, 6.459], [8.026, 3.808, 13.475], [5.689, 0.572, 6.193], [8.088, 7.968, 7.056], [10.138, 7.206, 8.49], [0.756, 8.409, 11.773], [1.988, 6.104, 15.098], [6.741, 4.284, 10.447], [8.391, 1.663, 7.565], [2.912, 2.317, 10.203], [6.766, 9.087, 9.042], [2.854, 0.858, 6.238], [1.548, 0.157, 5.566], [4.211, 0.313, 5.523], [1.701, 1.198, 10.001], [0.439, 7.104, 9.854], [7.745, 6.44, 13.348], [6.344, 2.758, 10.685], [8.723, 0.973, 12.9], [3.434, 5.723, 11.526], [4.683, 4.481, 7.076], [8.638, 7.454, 14.281], [9.074, 0.306, 16.208], [8.368, 7.656, 15.884], [9.373, 2.306, 9.927], [3.076, 2.492, 6.313], [7.637, 5.038, 12.564], [1.456, 8.374, 10.279], [6.43, 4.784, 8.958], [1.232, 5.707, 9.954], [9.149, 4.119, 7.971], [5.837, 5.752, 15.856], [2.651, 0.53, 7.849], [1.067, 5.223, 12.598], [9.586, 7.378, 6.957], [9.504, 0.503, 5.532], [8.792, 3.213, 5.532], [6.974, 1.133, 5.342], [3.927, 1.812, 11.319], [6.045, 9.573, 6.687], [5.52, 1.64, 11.589], [5.433, 1.809, 7.229], [8.686, 4.574, 6.477], [1.704, 7.741, 12.944], [8.933, 9.963, 12.475], [2.023, 5.083, 11.24], [1.196, 0.878, 8.482], [8.455, 8.888, 13.602], [10.424, 8.464, 6.06], [8.244, 2.606, 21.044], [6.908, 2.98, 18.816], [4.672, 10.37, 20.532], [8.436, 4.717, 17.986], [10.178, 1.251, 22.843], [8.238, 1.398, 19.274], [3.066, 2.858, 18.845], [8.806, 4.988, 20.29], [6.652, 8.678, 16.592], [10.193, 3.387, 20.573], [10.18, 6.622, 20.1], [6.376, 9.364, 20.295], [6.678, 5.03, 24.231], [3.15, 5.504, 18.875], [4.929, 8.982, 24.596], [5.071, 2.665, 20.711], [4.929, 7.614, 23.125], [9.554, 3.09, 18.624], [3.174, 3.78, 22.646], [6.678, 6.498, 22.837], [10.181, 3.779, 22.648], [10.177, 5.029, 24.234], [3.176, 1.25, 22.84], [10.151, 9.613, 20.628], [4.925, 3.733, 24.596], [1.43, 8.979, 24.597], [7.154, 4.948, 16.358], [10.177, 6.498, 22.841], [10.14, 1.159, 20.102], [1.43, 3.732, 24.608], [1.427, 0.922, 24.658], [8.428, 0.925, 24.657], [4.929, 2.674, 16.922], [8.424, 6.177, 24.655], [6.685, 3.778, 22.648], [4.929, 0.923, 24.65], [6.717, 5.536, 19.035], [4.928, 2.364, 23.124], [6.685, 9.027, 22.642], [3.127, 9.082, 20.591], [1.427, 7.614, 23.123], [1.427, 6.175, 24.655], [8.428, 7.616, 23.123], [4.985, 1.838, 18.776], [10.181, 9.804, 15.697], [3.617, 8.38, 18.611], [1.652, 10.266, 20.223], [1.352, 7.764, 21.027], [10.178, 10.276, 24.228], [2.955, 4.142, 20.436], [1.552, 2.642, 21.031], [4.838, 5.153, 20.716], [3.18, 6.499, 22.841], [6.68, 10.279, 24.227], [10.18, 9.028, 22.641], [0.998, 5.003, 20.366], [6.638, 4.118, 20.558], [8.771, 7.764, 21.008], [1.427, 2.366, 23.132], [8.43, 2.368, 23.13], [3.177, 10.275, 24.227], [8.433, 3.733, 24.607], [4.956, 7.806, 20.862], [9.771, 6.16, 18.144], [3.177, 5.028, 24.232], [6.682, 1.25, 22.838], [5.973, 7.276, 15.229], [4.93, 6.176, 24.658], [8.431, 8.982, 24.598], [4.94, 6.492, 19.147], [3.177, 9.027, 22.64], [4.833, 6.022, 17.104], [10.348, 3.048, 15.64], [9.87, 2.726, 12.046], [9.293, 0.461, 17.804], [8.168, 10.262, 20.566], [5.097, 4.812, 14.762], [10.372, 8.482, 19.002], [9.643, 4.268, 16.202], [0.284, 7.823, 16.721], [6.546, 2.654, 15.018], [2.164, 9.343, 16.82], [1.251, 1.201, 18.406], [10.159, 6.86, 14.281], [9.198, 1.897, 15.679], [4.793, 6.868, 12.853], [4.692, 9.277, 16.472], [1.071, 2.674, 16.52], [0.32, 3.148, 14.22], [8.283, 4.668, 11.052], [3.164, 4.319, 16.761], [3.613, 0.343, 18.082], [6.409, 8.212, 18.522], [3.534, 9.438, 17.446]]}, "structure_after_r2SCAN": {"cell_angstrom": [10.5, 10.5, 30.0], "elements": "O Si Si Si O O O Si O O O O O O O Si O O Si Si O O Si O O Si O O Si O Si O Si O Si O O O Si O O O O O Si Si O O O Si O O O O Si O O Si O O O O O Si O Si O Si Si Si O O O O O Hf O Hf O O Hf Hf Hf Hf Hf O O O Hf O O O O Hf O Hf O O O O O O O O O O O O O Hf O Hf Hf O Hf Hf O O O O Hf Hf O O O Hf O O Hf O Hf Hf Hf O O O Hf O O O O Hf O O P Pr O O O O O Pr Pr O Pr O O Pr O O O O Pr O O P", "tags": "1110101001101010110001001000111010000111111011110110101010000101001110101111211111112121212222212212122212221221222111112111222111222211221221211111111111111111111111", "positions_angstrom": [[8.119, 10.658, 15.688], [6.676, 9.429, 10.629], [1.64, 6.734, 13.408], [6.634, 8.382, 7.6], [7.213, 0.511, 18.402], [3.826, 2.789, 8.915], [8.224, 9.754, 11.046], [9.465, 2.589, 8.367], [0.504, 2.255, 7.904], [0.206, 10.047, 11.947], [10.38, 7.512, 11.151], [0.215, 10.23, 7.861], [5.998, 8.296, 11.536], [9.564, 5.928, 6.18], [5.853, 0.317, 10.793], [0.152, 10.073, 6.226], [2.013, 3.609, 10.773], [6.475, 5.246, 11.803], [8.408, 1.641, 5.931], [4.251, 2.934, 7.375], [5.741, 6.997, 7.602], [5.883, 1.772, 13.096], [5.97, 5.375, 7.522], [7.142, 5.053, 6.459], [8.449, 3.848, 13.247], [5.689, 0.572, 6.193], [8.088, 7.968, 7.056], [10.138, 7.206, 8.49], [0.977, 8.723, 11.471], [2.757, 6.518, 14.532], [6.884, 4.34, 10.421], [8.391, 1.663, 7.565], [2.929, 2.365, 10.2], [6.766, 9.087, 9.042], [2.854, 0.858, 6.238], [1.548, 0.157, 5.566], [4.211, 0.313, 5.523], [1.718, 1.245, 10.005], [0.646, 7.255, 9.703], [8.439, 6.445, 13.166], [6.382, 2.861, 10.707], [8.878, 1.091, 12.932], [3.759, 5.651, 11.316], [4.683, 4.481, 7.076], [9.143, 7.562, 14.102], [9.742, 0.477, 15.828], [8.959, 7.8, 15.724], [9.372, 2.231, 9.9], [3.076, 2.492, 6.313], [8.039, 5.123, 12.391], [1.568, 8.639, 9.935], [6.43, 4.784, 8.958], [1.561, 5.933, 9.758], [9.149, 4.119, 7.971], [6.528, 5.849, 15.526], [2.651, 0.53, 7.849], [1.35, 5.521, 12.367], [9.586, 7.378, 6.957], [9.504, 0.503, 5.532], [8.792, 3.213, 5.532], [6.974, 1.133, 5.342], [3.941, 1.945, 11.359], [6.045, 9.573, 6.687], [5.552, 1.703, 11.539], [5.433, 1.809, 7.229], [8.686, 4.574, 6.477], [2.059, 8.105, 12.545], [9.083, 10.122, 12.345], [2.275, 5.208, 11.037], [1.196, 0.878, 8.482], [8.774, 8.965, 13.441], [10.424, 8.464, 6.06], [8.992, 2.726, 20.649], [7.636, 3.099, 18.449], [5.406, 10.511, 20.127], [9.17, 4.857, 17.565], [10.923, 1.378, 22.442], [8.988, 1.523, 18.873], [3.796, 2.966, 18.476], [9.537, 5.113, 19.911], [7.252, 8.864, 16.231], [10.93, 3.517, 20.167], [10.906, 6.745, 19.709], [7.112, 9.497, 19.918], [7.423, 5.157, 23.831], [3.876, 5.612, 18.512], [5.674, 9.109, 24.195], [5.818, 2.774, 20.372], [5.675, 7.741, 22.725], [10.286, 3.226, 18.216], [3.919, 3.907, 22.245], [7.423, 6.625, 22.436], [10.926, 3.906, 22.248], [10.923, 5.156, 23.834], [3.921, 1.378, 22.44], [10.891, 9.754, 20.242], [5.67, 3.86, 24.196], [2.176, 9.106, 24.197], [7.847, 5.034, 15.975], [10.922, 6.626, 22.44], [10.883, 1.3, 19.7], [2.175, 3.859, 24.208], [2.172, 1.049, 24.257], [9.173, 1.052, 24.256], [5.664, 2.73, 16.591], [9.169, 6.304, 24.254], [7.43, 3.905, 22.248], [5.674, 1.05, 24.249], [7.47, 5.684, 18.656], [5.674, 2.491, 22.724], [7.43, 9.154, 22.242], [3.846, 9.215, 20.198], [2.172, 7.741, 22.722], [2.172, 6.302, 24.255], [9.174, 7.743, 22.723], [5.717, 1.926, 18.47], [10.762, 9.958, 15.201], [4.252, 8.491, 18.214], [2.385, 10.409, 19.861], [2.097, 7.899, 20.631], [10.923, 10.403, 23.828], [3.687, 4.273, 20.053], [2.285, 2.771, 20.634], [5.588, 5.262, 20.337], [3.925, 6.626, 22.44], [7.425, 10.406, 23.827], [10.925, 9.155, 22.241], [1.726, 5.136, 19.977], [7.404, 4.254, 20.164], [9.501, 7.891, 20.623], [2.172, 2.494, 22.731], [9.175, 2.495, 22.729], [3.922, 10.402, 23.827], [9.178, 3.86, 24.206], [5.684, 7.947, 20.479], [10.518, 6.285, 17.762], [3.922, 5.155, 23.832], [7.427, 1.377, 22.437], [6.647, 7.373, 14.891], [5.675, 6.303, 24.258], [9.176, 9.109, 24.198], [5.677, 6.603, 18.787], [3.922, 9.154, 22.24], [5.55, 6.131, 16.784], [11.074, 3.206, 15.273], [10.148, 2.74, 11.906], [10.063, 0.554, 17.418], [8.91, 10.396, 20.172], [5.639, 4.939, 14.519], [11.086, 8.62, 18.633], [10.42, 4.469, 15.795], [0.912, 8.068, 16.373], [7.195, 2.49, 14.701], [2.74, 9.611, 16.554], [1.994, 1.338, 18.013], [10.732, 7.151, 14.13], [9.885, 2.094, 15.404], [4.946, 6.826, 12.846], [5.252, 9.365, 16.051], [1.814, 2.844, 16.139], [0.988, 3.202, 13.836], [8.502, 4.678, 10.841], [3.966, 4.344, 16.429], [4.336, 0.467, 17.735], [7.055, 8.361, 18.137], [4.16, 9.58, 17.088]]}, "notes_on_the_results": {"known_limit": "Where our DFT code holds a lanthanide's 4f shell in the core, it uses pslibrary's PAW files with an added f projector. That projector was set by agreement with VASP, so a repeat in VASP isn't wholly independent. "}, "run_times": ["melt and quench of 2 cells with the learned potential PET-MAD, 64 runs (166 atoms): 2,110 to 5,185 s each on 4 vCPUs (AMD EPYC, Intel Xeon).", "r²SCAN relaxation in our DFT code, 127 runs (166 atoms): 153 to 1,042 s each on 16 vCPUs (AMD EPYC, Intel Xeon).", "HSE06 single point in our DFT code, 4 runs (166 atoms): 473 to 722 s each on 16 vCPUs (AMD EPYC)."]}